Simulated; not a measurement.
{"formula": "Mn3GeBr8", "space_group": "R-3m", "property": "orbital make-up of the electronic states", "method": {"name": "r²SCAN+U+rVV10 (U = 1.7 eV on Mn), with Löwdin's projections of the states", "program": "our DFT code", "known_error": "In our tests on eleven compounds of Cr to Ni, VASP's U, which acts on other orbitals than our DFT code's, gave the d states 1 to 9 points more of the valence edge, in one made the lowest empty state another band's, and moved the d states' centre up by up to 0.4 eV and the anion's p down by up to 0.6 in the five where those were compared, while another choice of orbitals often changes a share by 10 to 60% of itself."}, "notes": ["Our DFT code projects the states on free atoms' orbitals, made orthogonal by Löwdin's method, and our own script averages over energy, so counts and shares are approximate.", "A shell's centre is the mean energy of the middle 80% of its filled states, over all its element's atoms, and its marks are the means around their 10% and 90% points. Its count includes its share of the bonds, so a formally empty shell has one too.", "Energies are from the valence-band top, and states are counted down to −12 eV, or −17 for Ge 4s, Ge 4p and Br 4p. A shell may have gaps between its marks, so its centre is a mean and needn't be a level. Weight in a distant band can pull a mark far out, and the centre too.", "The U lowers the filled states of the shell that it acts on and raises the empty ones, so these figures depend on its size.", "The shares of the highest filled and the lowest empty state are means over any states that are degenerate with them. Those within 0.3 eV can differ, since a flatter band nearby can outweigh that state.", "The rest of the states lies in shells that aren't named, such as most elements' outer s, or in no orbital, as between the atoms. Most metals' empty p shells aren't projected on, so their neighbours' counts and shares take in part of that weight.", "These states are calculated without spin–orbit coupling, which would split Br 4p.", "The remaining notes are on the crystal's structure and ground state.", "In our tests on five chlorides and bromides, the gap in r²SCAN with a U was up to 1.5 eV too narrow.", "r²SCAN+U+rVV10 can choose the wrong magnetic order, or give one to a crystal that really has none."], "values": {"filled_shells": {"Mn 3d": {"electrons_per_atom": 5.2, "centre_eV": -3.68, "lower_mark_eV": -4.6, "upper_mark_eV": -1.6}, "Ge 4s": {"electrons_per_atom": 2.0, "centre_eV": -6.1, "lower_mark_eV": -9.0, "upper_mark_eV": -0.2}, "Ge 4p": {"electrons_per_atom": 1.7, "centre_eV": null, "lower_mark_eV": null, "upper_mark_eV": -2.3}, "Br 4p": {"electrons_per_atom": 5.5, "centre_eV": -2.6, "lower_mark_eV": -4.4, "upper_mark_eV": -1.0}}, "shares_within_0.3_eV_of_the_valence_band_top_percent": {"Br 4p": 72, "Ge 4s": 24, "Mn 3d": 3, "the rest": 1}, "shares_within_0.3_eV_of_the_conduction_band_bottom_percent": {"Mn 3d": 69, "Ge 4p": 15, "Br 4p": 5, "the rest": 11}, "shares_of_the_highest_filled_state_percent": {"Br 4p": 73, "Ge 4s": 24, "Mn 3d": 2, "the rest": 1}, "shares_of_the_lowest_empty_state_percent": {"Ge 4p": 71, "Br 4p": 15, "the rest": 14}}, "structure": {"cell": {"a": 7.806, "c": 18.801}, "sites": [["Mn", "9d", 0.5, 0, 0.5], ["Ge", "3b", 0, 0, 0.5], ["Br", "6c", 0, 0, 0.2469], ["Br", "18h", 0.1615, 0.8385, 0.0848]], "relaxed_in": "r²SCAN+U+rVV10 (U = 1.7 eV on Mn)", "starting_structure": "a calculated one from the Alexandria database"}, "ground_state": {"method": "r²SCAN+U+rVV10", "program": "our DFT code", "energy_above_hull_meV_per_atom": 7, "magnetic_order": "antiferromagnetic"}, "notes_on_the_results": {"notes": ["Part of Ge 4p lies far down, among the s bands, which pull its lower mark down to −14.8 eV, and can pull its centre too, which comes out at −4.68 eV, so neither is given as a value.", "The remaining notes are on the crystal's structure and ground state.", "The crystal's relaxation began in space group C2/m with 12 atoms in the primitive cell, and ended within 0.03 Å of the higher symmetry of space group R-3m."]}, "run_times": {"this_property": ["Our DFT code, r²SCAN+U+rVV10 single point with density of states (24 atoms, 4×4×4 k-mesh, 9×9×9 k-mesh for the density of states, spin-polarised): 1.7 min on 16 vCPUs (AMD EPYC)."]}}